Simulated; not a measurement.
{"formula": "Zr2CoSn2", "space_group": "C2/m", "property": "magnetic ground state among collinear orders", "method": {"name": "r²SCAN", "program": "dft", "known_error": "On metals of V to Ni other than oxides and halides in our tests, it told rightly whether a magnet has a net moment or is an antiferromagnet in 82 of 96, made strong magnets' net moments 14% too large on average, and gave moments to 13 of 22 that have no magnetic order. Its competing phases and elements may have used any of our builds. Put on one zero, their energies agreed within 0.13 meV per atom in nine of ten, but about one magnetic run in fifty ended in another state."}, "notes": ["The moments are spins alone, and a site's is that within a sphere whose radius is about 0.4 of its atom's shortest bond.", "A label such as Zr1 counts that element's sites, in the structure's order.", "The values with spin–orbit coupling rest on a further run, with no atom moved and the spins started along c. All the others leave it out.", "r²SCAN puts the magnetic metals Cr, Fe and Co too low in energy beside many of their compounds, so one that has been made can seem unstable, most of all where that element is among its competing phases.", "Plain r²SCAN's moments in the antiferromagnetic metals that we tested were about right where the measured ones are large, but 1 to 2 μB too high where those are about 2 μB or less. Plain r²SCAN also gives moments, small or large, to many metals that have no magnetic order."], "caution": "Some of these results are doubtful; see the notes after them.", "values": {"magnetic_order": "antiferromagnetic", "kind_of_order_is_decided_in_this_method": true, "net_moment_μB_per_formula_unit": 0.0, "site_moments_μB": {"Zr1": [0.03, -0.03], "Co": [1.24, -1.24]}, "with_spin_orbit": {"sizes_of_spin_moments_μB": {"Co": 1.23}}, "without_it_on_the_same_k_points": {"sizes_of_spin_moments_μB": {"Co": 1.24}}, "list_of_orders": [{"order": "spins opposed in all of the Co–Co pairs at 4.12 Å, half at 4.15 Å and none at 7.05 Å", "energy_meV_per_magnetic_atom": -44}, {"order": "the ground state's order (spins opposed in none of the Co–Co pairs at 4.12 Å and all at 4.15 Å)", "energy_meV_per_magnetic_atom": -41}, {"order": "spins opposed in all of the Co–Co pairs at 4.12 Å, half at 4.15 Å and all at 7.05 Å", "energy_meV_per_magnetic_atom": -39}, {"order": "spins opposed in none of the Co–Co pairs at 4.12 Å and all at 4.15 Å", "energy_meV_per_magnetic_atom": -27}, {"order": "parallel spins (0.9 μB on Co)", "energy_meV_per_magnetic_atom": 0}]}, "structure": {"cell": {"a": 10.417, "b": 4.132, "c": 10.452, "beta": 116.37}, "sites": [["Zr", "4i", 0.0148, 0, 0.1733], ["Zr", "4i", 0.1825, 0, 0.6273], ["Co", "4i", 0.2846, 0, 0.1863], ["Sn", "4i", 0.3397, 0, 0.9507], ["Sn", "4i", 0.4567, 0, 0.6145]], "relaxed_in": "r²SCAN", "starting_structure": "a calculated one from the Alexandria database"}, "ground_state": {"method": "r²SCAN", "program": "dft", "energy_above_hull_meV_per_atom": 75}, "notes_on_the_results": {"notes": ["By their coarse meshes of k-points, the list's energies can be several meV off.", "Spins are parallel out to 4.13 Å, and opposed in all of the Co–Co pairs at 4.18 Å and in none at 5.46 Å.", "No state is clearly lower than this one, of those found from 14 collinear starts. The list's distances and energies, per Co, are from rougher runs with fewer k-points, on the structure relaxed from parallel spins. With the two compared states relaxed and with the full k-points, this state lies 45 meV per Co below parallel spins. The list leaves out further states, from −37 up.", "By our own fit to the orders' energies, the Co–Co pairs at 4.12 Å favour opposed spins, yet this order has them parallel. So a non-collinear order, which this search leaves out, is likely to be lower."]}}